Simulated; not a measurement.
{"reaction": "Ni(CO)3(OH2) → Ni(CO)2(OH2) + CO", "what": "Loss of CO from aquatricarbonylnickel as a neutral molecule, in the gas", "ligands": {"CO": "carbonyl", "OH2": "aqua"}, "about": "Each species is calculated as one uncharged molecule in vacuum, in its lowest form found, whatever its form in a real solid, liquid or vapour. Molecules are chosen to fill series, and some have never been made.", "series": ["Loss of CO from Ni(CO)3Z (Z neutral) as a neutral molecule, in the gas"], "method": {"program": "The DFT code, in Gaussian basis sets, with all electrons and scalar relativity (X2C).", "structures": "Shapes, conformers and spins were searched with the learned potential OrbMol-v2. The lowest few of each spin were then relaxed in PBE0-D3(BJ), which also gave the harmonic vibrations. That used x2c-TZVPPall on C and H, and the energies' basis on other atoms.", "energies": "Single points on those structures, each with a search for lower electronic states, in x2c-TZVPPall (quadruple zeta from K on) with added diffuse functions, and with no counterpoise correction. Open shells are unrestricted, and so is a singlet where that lowers it. Each species has the spin that is lowest in ωB97M-V, which is the main method. ωB97M(2) is a double hybrid.", "CCSD(T)": "On restricted Hartree–Fock orbitals, in x2c-TZVPPall, plus MP2's change on going to x2c-QZVPPall with added diffuse functions. Hf to Hg instead have cc-pwCVTZ-PP and cc-pwCVQZ-PP, with core potentials. The valence is correlated, with any shells just under it, and the rest is frozen. It isn't extrapolated to a complete basis.", "thermal_terms": "An ideal gas at 1 bar, of rigid rotors with PBE0-D3(BJ)'s unscaled harmonic vibrations. The entropy of modes under about 100 cm⁻¹ is damped by Grimme's formula. Only one conformer counts, so entropies and free energies of floppy molecules are rough. All the methods share these terms, and the spin–orbit shift.", "charges_and_bond_orders": "Intrinsic charges and spin populations come from the DFT code's own form of intrinsic atomic orbitals, and bond orders are Wiberg–Mayer indices in similar orbitals.", "spin_orbit_coupling": "Only degenerate radicals' first-order lowering is counted, from their PBE0 orbitals, or for a free atom from the DFT code's built-in PBE atom."}, "check_against_measurements": "On 25 measured binding enthalpies of neutral ligands (mostly CO on transition metals, and amines and ethers on group 13), ωB97M-V is off by a mean of 13 kJ/mol (12%), and misses the marks that were set beforehand. Its changes between like molecules are 52% off, and 23 of the 27 clear ones have the right sign. The other methods' mean errors are PBE0-D3(BJ) 14% (a miss), r²SCAN-D4 17% (a miss), ωB97M(2) 27% (a miss), CCSD(T) 9.9% on 18. CCSD(T)'s leaves out 2 cases with a free Cu atom or opposed spins, withheld by a rule made after this check showed that such values can be far off.", "check_of_the_search": "Of 139 random reactions that were searched again, with 2.5 times the effort and other random starts, 0 of 263 species and 2 of 32 saddles came out over 4 kJ/mol lower. The largest fall in a barrier was 41 kJ/mol (13%). The reaction enthalpies moved by a mean of 0.1 kJ/mol (0.04%). That leaves out 1 whose repeat hadn't ended.", "products_less_reactants": {"enthalpy_at_298_K_kJ_per_mol": {"ωB97M-V": 93.0, "PBE0-D3(BJ)": 110.5, "r²SCAN-D4": 133.5, "ωB97M(2)": 128.5, "CCSD(T)": 112.2}, "agreement": "The 5 values agree on its sign. They span 41 kJ/mol, or 44% of ωB97M-V's.", "its_parts_kJ_per_mol": {"ωB97M-V electronic energy": 98.1, "spin–orbit shift": 0.0, "PBE0-D3(BJ) zero-point energy": -6.1, "heating to 298 K": 1.0}, "PBE0-D3(BJ)_entropy_at_298_K_J_per_mol_K": 140, "ωB97M-V_Gibbs_energy_at_1_bar_kJ_per_mol": {"298 K": 51, "500 K": 21, "700 K": -10}, "D3(BJ)_dispersion's_part_of_PBE0's_value_kJ_per_mol": 6.9}, "the_broken_bond_in_PBE0-D3(BJ)": {"ligand": "CO", "distances_Å": {"Ni–C": 1.781}, "bond_order": 0.71, "relaxed_force_constant_N_per_m": 236, "ligand's_intrinsic_charge_e": -0.21, "ligand's_Bader_charge_e": -0.18, "electronic_energy_to_part_the_unrelaxed_fragments_kJ_per_mol": 178, "their_relaxation_afterwards_kJ_per_mol": {"the rest": -62, "the ligand": -1}}, "ceilings_on_the_rate": {"method": "A rough ceiling, as no path was searched: the equilibrium constant, times the rate at which the two products would rejoin if every collision of hard spheres 5 Å across did so, and at most kT/h. A barrier to rejoining, a change of spin or the need to line up makes the real rate lower, perhaps by powers of ten. It's the forward rate alone, in the high-pressure limit, so a small molecule at a reactor's pressure can be far slower, and a surface far faster. The rates aren't checked against measurements, and an error of 10 kJ/mol changes one 8-fold at 300 °C. The methods share their entropies, whose error can be tenfold too, and isn't in the spread.", "200 °C": {"log10_of_the_rate_per_s": {"ωB97M-V": 7.2, "PBE0-D3(BJ)": 5.2, "r²SCAN-D4": 2.7, "ωB97M(2)": 3.2, "CCSD(T)": 5.0}, "spread_across_methods_in_powers_of_ten": 4.5, "in_ωB97M-V": {"set_by": "the products' parting", "ΔH_kJ_per_mol": 91, "log10_of_the_prefactor_of_exp(−ΔH/RT)_per_s": 17.3}}, "300 °C": {"log10_of_the_rate_per_s": {"ωB97M-V": 9.0, "PBE0-D3(BJ)": 7.4, "r²SCAN-D4": 5.3, "ωB97M(2)": 5.7, "CCSD(T)": 7.2}, "spread_across_methods_in_powers_of_ten": 3.7, "in_ωB97M-V": {"set_by": "the products' parting", "ΔH_kJ_per_mol": 90, "log10_of_the_prefactor_of_exp(−ΔH/RT)_per_s": 17.2}}, "400 °C": {"log10_of_the_rate_per_s": {"ωB97M-V": 10.2, "PBE0-D3(BJ)": 8.9, "r²SCAN-D4": 7.1, "ωB97M(2)": 7.5, "CCSD(T)": 8.8}, "spread_across_methods_in_powers_of_ten": 3.1, "in_ωB97M-V": {"set_by": "the products' parting", "ΔH_kJ_per_mol": 89, "log10_of_the_prefactor_of_exp(−ΔH/RT)_per_s": 17.2}}}, "species": [{"species": "Ni(CO)3(OH2)", "name": "aquatricarbonylnickel", "formula": "C3H2NiO4", "spin": "singlet", "starts_relaxed": {"by the learned potential": 24, "by DFT, until clearly higher": 2}, "in_PBE0-D3(BJ)": {"bonds_to_the_centre": [{"ligand": "CO", "count": 3, "distances_Å": {"Ni–C": 1.78}, "bond_order": 0.71, "relaxed_force_constant_N_per_m": 237, "ligand's_intrinsic_charge_e": -0.21}, {"ligand": "OH2", "count": 1, "distances_Å": {"Ni–O": 2.26}, "bond_order": 0.09, "relaxed_force_constant_N_per_m": 28, "ligand's_intrinsic_charge_e": 0.06}], "angles_degrees": {"C–Ni–C": [114, 115], "C–Ni–O": [103, 105]}, "centre's_charge_e": {"intrinsic": 0.59, "Bader": 0.51}, "dipole_moment_D": 3.81, "highest_filled_level_eV": -6.81, "orbital_gap_eV": 4.93, "zero_point_energy_kJ_per_mol": 126.4, "entropy_at_298_K_J_per_mol_K": 432, "strongest_harmonic_infrared_bands_[cm⁻¹,km/mol]": [[367, 159], [483, 150], [2106, 2601], [2185, 83], [3957, 97]], "atoms_Å": "Ni 0.000 0.000 0.000; C -1.651 0.664 -0.016; O -2.663 1.183 -0.027; C 0.922 0.324 1.485; O 1.512 0.639 2.406; C 0.898 0.269 -1.515; O 1.467 0.547 -2.459; O -0.335 -2.235 0.008; H 0.502 -2.699 0.076; H -0.839 -2.496 0.781"}}, {"species": "Ni(CO)2(OH2)", "name": "aquadicarbonylnickel", "formula": "C2H2NiO3", "spin": "singlet", "starts_relaxed": {"by the learned potential": 24, "by DFT, until clearly higher": 3}, "in_PBE0-D3(BJ)": {"bonds_to_the_centre": [{"ligand": "CO", "count": 2, "distances_Å": {"Ni–C": 1.737}, "bond_order": 0.9, "relaxed_force_constant_N_per_m": 297, "ligand's_intrinsic_charge_e": -0.25}, {"ligand": "OH2", "count": 1, "distances_Å": {"Ni–O": 2.058}, "bond_order": 0.15, "relaxed_force_constant_N_per_m": 69, "ligand's_intrinsic_charge_e": 0.09}], "angles_degrees": {"C–Ni–C": [123], "C–Ni–O": [118]}, "centre's_charge_e": {"intrinsic": 0.41, "Bader": 0.45}, "dipole_moment_D": 5.39, "highest_filled_level_eV": -6.21, "orbital_gap_eV": 4.75, "zero_point_energy_kJ_per_mol": 106.9, "entropy_at_298_K_J_per_mol_K": 375, "strongest_harmonic_infrared_bands_[cm⁻¹,km/mol]": [[287, 116], [311, 105], [2067, 1719], [2145, 263], [3959, 133]], "atoms_Å": "Ni 0.000 0.000 0.000; C 0.332 -1.694 -0.194; O 0.699 -2.764 -0.358; C 1.185 1.236 -0.291; O 2.065 1.930 -0.516; O -1.877 0.567 0.626; H -1.952 1.408 1.080; H -2.384 -0.073 1.128"}}, {"species": "CO", "name": "carbon monoxide", "formula": "CO", "smiles": "[C-]#[O+]", "spin": "singlet"}], "run_times": ["search over shapes, conformers and spins, with the learned potential OrbMol-v2, 3 runs (2 to 10 atoms): 11 to 40 s each on 4 vCPUs (AMD EPYC, Intel Xeon).", "PBE0-D3(BJ) relaxations and vibrations, in the DFT code, 3 runs (2 to 10 atoms): 6 to 421 s each on 4 vCPUs (AMD EPYC).", "single points in four functionals, with PBE0's charges and bond orders, in the DFT code, 3 runs (2 to 10 atoms): 9 to 79 s each on 4 vCPUs (AMD EPYC).", "CCSD(T) in a triple-zeta basis, and MP2 in a quadruple-zeta one, in the DFT code (10 atoms): 145 s on 16 vCPUs (AMD EPYC).", "CCSD(T) in a triple-zeta basis, and MP2 in a quadruple-zeta one, in the DFT code (8 atoms): 133 s on 8 vCPUs (AMD EPYC).", "CCSD(T) in a triple-zeta basis, and MP2 in a quadruple-zeta one, in the DFT code (2 atoms): 3 s on 4 vCPUs (AMD EPYC).", "PBE0-D3(BJ) single points of the two unrelaxed fragments, in the DFT code (8 atoms): 24 s on 4 vCPUs (AMD EPYC)."]}